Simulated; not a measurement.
{"formula": "NaAlF4", "space_group": "Cmcm", "property": "Seebeck coefficient against doping and temperature", "of": {"carriers": "holes"}, "method": {"name": "Boltzmann equation at a constant relaxation time, on HSE06's bands with spin–orbit coupling, as our own script fitted them to its levels and r²SCAN's", "program": "The DFT code and BoltzTraP2 26.3.1", "known_error": "In our only tests with gaps over 1 eV in r²SCAN, on three oxides and TiCoSb, whose gaps reach 2.2 eV, it fell short of all 14 measured coefficients, typically by a third."}, "notes": ["BoltzTraP2 interpolated the bands from 194 k-points that symmetry leaves distinct, and misses further points near the edges by about 1 meV.", "Each mass is that of one parabolic band with as many holes and the same conductivity or Seebeck coefficient.", "While one sign of carrier conducts, the coefficient depends on how the relaxation time changes with energy, and not on its length. The second set of values has scattering in proportion to the density of states, which in doped crystals missed measurements by more, nearly always falling short, and sometimes had the wrong sign.", "Doping only moves the Fermi level in the static crystal's bands, which is crude at 10²¹ per cm³. Phonon drag and polarons are left out, and whether the crystal can be so doped or so heated isn't calculated.", "The remaining notes are on the crystal's structure and ground state.", "The gap of a halide in r²SCAN is typically 25 to 35% too narrow, by our tests."], "caution": "Some of these results are doubtful; see the notes after them.", "values": {"net_doping_per_cm3": [1e+18, 1e+19, 1e+20, 1e+21], "seebeck_coefficient_microvolt_per_K": {"300 K": [750, 552, 354, 159], "600 K": [811, 612, 414, 216], "900 K": [845, 646, 448, 250]}, "seebeck_coefficient_with_scattering_by_density_of_states_microvolt_per_K": {"300 K": [737, 539, 343, 166], "600 K": [805, 606, 408, 210], "900 K": [832, 633, 435, 235]}, "seebeck_coefficient_by_axis_microvolt_per_K": {"a": {"300 K": [713, 515, 316, 112], "600 K": [782, 588, 391, 203], "900 K": [987, 792, 597, 424]}, "b": {"300 K": [701, 503, 304, 102], "600 K": [747, 549, 350, 149], "900 K": [787, 589, 391, 194]}, "c": {"300 K": [758, 560, 362, 166], "600 K": [817, 618, 420, 222], "900 K": [847, 649, 451, 252]}}, "conductivity_over_relaxation_time_1e18_per_ohm_m_s": {"300 K": [0.0081, 0.081, 0.8, 7.7], "600 K": [0.0073, 0.073, 0.73, 7.1], "900 K": [0.0067, 0.067, 0.67, 6.5]}, "conductivity_over_relaxation_time_by_axis_1e18_per_ohm_m_s": {"a": {"300 K": [0.0002, 0.002, 0.019, 0.16], "600 K": [0.00013, 0.0013, 0.013, 0.11], "900 K": [0.00015, 0.0015, 0.015, 0.15]}, "b": {"300 K": [0.0032, 0.032, 0.31, 2.4], "600 K": [0.0018, 0.018, 0.18, 1.5], "900 K": [0.0012, 0.012, 0.12, 1.1]}, "c": {"300 K": [0.021, 0.21, 2.1, 21], "600 K": [0.02, 0.2, 2.0, 20], "900 K": [0.019, 0.19, 1.9, 18]}}, "fermi_level_below_the_valence_band_top_eV": {"300 K": [-0.17, -0.11, -0.05, 0.03], "600 K": [-0.38, -0.26, -0.14, -0.01], "900 K": [-0.61, -0.43, -0.25, -0.06]}, "conductivity_mass_in_electron_masses": {"300 K": [3.5, 3.5, 3.5, 3.7], "600 K": [3.9, 3.9, 3.9, 4.0], "900 K": [4.2, 4.2, 4.2, 4.3]}, "seebeck_mass_in_electron_masses": {"300 K": [7.3, 7.3, 7.3, 6.6], "600 K": [5.8, 5.8, 5.8, 5.5], "900 K": [5.1, 5.1, 5.0, 4.9]}, "highest_power_factor_over_relaxation_time_1e10_W_per_m_K2_s": {"300 K": 20, "600 K": 33, "900 K": 41}, "doping_at_that_power_factor_per_cm3": {"300 K": 8e+20, "600 K": 1e+21, "900 K": 1e+21}, "seebeck_coefficient_at_that_power_factor_microvolt_per_K": {"300 K": 175, "600 K": 216, "900 K": 250}, "gap_of_these_bands_eV": 9.19}, "structure": {"cell": {"a": 3.622, "b": 14.913, "c": 5.251}, "sites": [["Na", "4c", 0, 0.3046, 0.25], ["Al", "4c", 0, 0.0852, 0.25], ["F", "4a", 0, 0, 0], ["F", "4c", 0, 0.581, 0.25], ["F", "8f", 0, 0.1701, 0.487]], "relaxed_in": "r²SCAN", "starting_structure": "a measured one from the Crystallography Open Database"}, "ground_state": {"method": "r²SCAN", "program": "dft", "energy_above_hull_meV_per_atom": 2, "magnetic_order": "none"}, "notes_on_the_results": {"notes": ["The bands are r²SCAN's, corrected by a fit to HSE06's own levels at 52 k-points. Near the edges the fit misses a point that is left out of it by about 1 meV, on average.", "The bands have a gap of 9.19 eV, against a gap of 7.74 eV in r²SCAN with spin–orbit coupling.", "Within 0.3 eV of their top, the valence bands have maxima at Γ (one valley) and at the zone-boundary point k = (0, 1, 0) (one valley, 0.18 eV lower). Here k is in the reciprocal axes of the conventional cell. Valleys with a barrier of under 15 meV between them count as one.", "The values without an axis are for grains of all orientations side by side. It can conduct under 5% as well along a as it does at best, so the coefficient there is of little use.", "The highest power factor is sought among the dopings of 10¹⁷ to 10²¹ per cm³ that give the coefficient the carriers' own sign, and leave the Fermi level within 0.5 eV of the gap. At 600 and 900 K it is still rising at one of those limits."]}, "run_times": {"this_property": ["r²SCAN+SOC single point with band energies, 4 runs (12 atoms, 80 k-points): from 7 s (bands at 25 k-points) to 19 s (bands at 143 k-points) on 16 vCPUs (AMD EPYC), summing to 43 s.", "Gaussian-process model of a hybrid's correction to the bands, 3 runs: 2 to 3 s each on 4 vCPUs (Intel Xeon), summing to 7 s.", "HSE06+SOC single point with band energies, 2 runs (12 atoms, 36 k-points, light settings): 48 s (bands at 18 k-points) and 49 s (bands at 22 k-points) on 16 vCPUs (AMD EPYC).", "BoltzTraP2, band interpolation and Boltzmann transport (12 atoms, 11 bands, 194 irreducible k-points): 10 s on 4 vCPUs (Intel Xeon).", "BoltzTraP2, band interpolation and search for valleys (12 atoms, 11 bands, 194 irreducible k-points): 4 s on 4 vCPUs (Intel Xeon).", "Together these used 39 vCPU-minutes."]}}